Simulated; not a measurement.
{"formula": "FeNi6Sn", "space_group": "P-6m2", "property": "relaxed structure and formation energy", "method": {"name": "r²SCAN", "program": "dft", "known_error": "On magnetic metals in our tests, it missed measured formation enthalpies by 0.08 eV per atom and volumes by 2% on average. Its competing phases and elements may have used any of our builds. Put on one zero, their energies agreed within 0.13 meV per atom in nine of ten, but about one magnetic run in fifty ended in another state."}, "notes": ["A learned potential took the relaxation's first steps, and DFT finished it. No distortion of lower symmetry was looked for, except any that an order of spins or orbitals brings, so the crystal may be unstable against one.", "The values with spin–orbit coupling rest on a further run, with no atom moved and the spins started along c. All the others leave it out.", "The hull is built from a list of measured and predicted phases of these elements, in the same method. Most of those were relaxed by a learned potential and then loosely by DFT, which in a few left the potential's cell as it was.", "In our tests the cohesive energies of 22 transition metals missed by 0.4 eV per atom on average, and a compound carries its elements' errors in proportion.", "The states at the Fermi level are averaged over about 0.1 eV.", "A label such as Ni1 counts that element's sites, in the structure's order.", "Our list of phases has no other structure of this formula, so none was compared.", "r²SCAN puts the magnetic metals Cr, Fe and Co too low in energy beside many of their compounds, so one that has been made can seem unstable, most of all where that element is among its competing phases. In our tests, the formation energies of CoSb, Co₂P, Zr₂Co, HfCo₂, FeGe, FeSi and Cr₃Si lay about 0.1 to 0.2 eV per atom above measured ones, but those of Pt's alloys with Cr or Fe (CrPt₃, FePt, FePt₃ and Fe₃Pt) lay about as far below. r²SCAN puts grey tin, the reference for Sn, about 0.1 eV per atom too far below white tin, the metal (against the real difference in Mehl et al., arXiv:2010.07168). So a metal's formation energy can be about 0.1 eV too high for each Sn atom, as our fit to measured intermetallics also finds, with a wide scatter. That changes its energy above the hull only where elemental Sn is a competing phase.", "r²SCAN can give a metal moments that are too large, or that the real one lacks, and can choose the wrong order."], "values": {"formation_energy_eV_per_atom": -0.057, "energy_above_hull_meV_per_atom": 77, "cohesive_energy_eV_per_atom": 4.54, "band_gap_eV": 0.0, "states_at_fermi_level_per_eV_per_atom": 0.85, "unenhanced_sommerfeld_coefficient_mJ_per_K2_per_mol_of_atoms": 1.99, "density_g_per_cm3": 9.29, "volume_Å3_per_atom": 11.77, "magnetic_order": "ferromagnetic", "kind_of_order_is_decided_in_this_method": true, "net_moment_μB_per_formula_unit": 6.09, "formation_energy_with_spin_orbit_eV_per_atom": -0.056, "band_gap_with_spin_orbit_eV": 0.0, "states_at_fermi_level_with_spin_orbit_per_eV_per_atom": 0.82, "dimensions_of_bonding": 3, "is_polar": false, "nearest_neighbours_Å": {"Ni–Ni": 2.43, "Fe–Ni": 2.55, "Ni–Sn": 2.56}, "neighbours": {"Fe": "12 Ni (6 at 2.55 and 6 at 2.57 Å) [anticuboctahedron]", "Ni1": "8 Ni (2 at 2.43, 4 at 2.51 and 2 at 2.70 Å), 2 Fe at 2.57 Å and 2 Sn at 2.59 Å [anticuboctahedron]", "Ni2": "8 Ni (4 at 2.51, 2 at 2.54 and 2 at 2.59 Å), 2 Fe at 2.55 Å and 2 Sn at 2.56 Å [anticuboctahedron]", "Sn": "12 Ni (6 at 2.56 and 6 at 2.59 Å) [anticuboctahedron]"}, "shortest_distances_of_other_pairs_Å": {"Fe–Sn": 3.61}, "lowest_mixture_of_other_formulas": [{"formula": "FeNi3", "space_group": "Pm-3m", "share_of_atoms": 0.35, "formation_energy_eV_per_atom": -0.13, "structure_is_from": "the Materials Project"}, {"formula": "FeNi8", "space_group": "I4/mmm", "share_of_atoms": 0.338, "formation_energy_eV_per_atom": -0.06, "structure_is_from": "Alexandria"}, {"formula": "Ni3Sn2", "space_group": "Pnma", "share_of_atoms": 0.312, "formation_energy_eV_per_atom": -0.215, "structure_is_from": "the Materials Project"}], "energy_above_that_mixture_meV_per_atom": 77}, "structure": {"cell": {"a": 5.13, "c": 4.132}, "sites": [["Fe", "1a", 0, 0, 0], ["Ni", "3j", 0.509, 0.491, 0], ["Ni", "3k", 0.8315, 0.1685, 0.5], ["Sn", "1d", "1/3", "2/3", 0.5]], "relaxed_in": "r²SCAN", "before_relaxation": {"source": "a calculated one from the Alexandria database", "space_group": "P-6m2", "cell": {"a": 5.18, "c": 4.164}, "sites": [["Fe", "1a", 0, 0, 0], ["Ni", "3j", 0.5085, 0.4915, 0], ["Ni", "3k", 0.8331, 0.1669, 0.5], ["Sn", "1d", "1/3", "2/3", 0.5]]}}, "notes_on_the_results": {"notes": ["The formation energy is relative to ferromagnetic bcc Fe, ferromagnetic fcc Ni and grey Sn."]}, "run_times": {"relaxation_and_ground_state": ["The learned potential PET-OMat, first guess at the structure, which DFT may not use (8 atoms): 9 s on 4 vCPUs (Intel Xeon).", "r²SCAN single point, 7 runs: from 16 s (8 atoms, 640 k-points, light settings) to 92 s (8 atoms, 1,200 k-points, spin-polarised) on 4 vCPUs (Intel Xeon), summing to 5.9 min.", "r²SCAN single point, 4 runs (spin-polarised): from 38 s (16 atoms, 320 k-points, light settings) to 2.5 min (32 atoms, 160 k-points, light settings) on 16 vCPUs (Intel Xeon), summing to 4.6 min.", "r²SCAN relaxation, 2 runs (spin-polarised, 5 steps): 21 s (8 atoms, 576 k-points) and 31 s (16 atoms, 210 k-points) on 16 vCPUs (Intel Xeon).", "r²SCAN single point with band energies (8 atoms, 1,200 k-points, bands at 209 k-points, spin-polarised): 37 s on 16 vCPUs (Intel Xeon).", "r²SCAN single point with density of states (8 atoms, 252 k-points, 2,016-point k-mesh for the density of states, spin-polarised): 57 s on 4 vCPUs (Intel Xeon).", "r²SCAN+SOC single point with density of states (8 atoms, 252 k-points, 2,016-point k-mesh for the density of states): 52 s on 16 vCPUs (Intel Xeon).", "Together these used 2.3 vCPU-hours."]}}